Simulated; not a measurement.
{"formula": "Cu2In2SeS3", "space_group": "C2", "property": "point defect", "of": {"defect": "F on Se's site"}, "method": {"name": "r²SCAN supercell at one k-point, searched from several starting structures in PBEsol, corrected for its size, and set against HSE06's band edges", "program": "VASP 6.6.1, with our DFT code for the band edges and the permittivity, and pydefect 0.10.1 for the correction", "known_error": "Twenty donors' levels were 0.15 eV from measured ones on average, but the seven deeper than 0.1 eV were 0.4 off and the worst 1.4; formation energies were 0.5 eV off for Schottky and Frenkel pairs, nearly all in halides, and a like calculation of neutral oxygen vacancies was 0.8 eV off."}, "notes": ["Charges from +1 to −1 were calculated, in a supercell of 48 atoms whose images lie 10.5 Å apart. There, at one mean-value k-point, away from Γ, VASP relaxed nine defect structures with PBEsol, and then, with r²SCAN, the best at each charge that the defect held. A relaxation stops, often at its first step in the second functional, once it is predicted to gain under 4 meV more in the first or 8 meV in the second, and that gain is counted. One that runs out of steps may have up to 50 meV left. The size correction (after Kumagai and Oba) uses a static permittivity of 11.1 to 11.9 by axis, from our DFT code's perturbation theory with r²SCAN. That functional gives this crystal a direct gap of only 0.29 eV, so the permittivity is a rough one, from a coarse k-mesh that avoids the points of high symmetry.", "F₂ is taken as no richer than at 1000 K and 1 bar, and all else is at 0 K.", "The remaining notes are on the crystal's structure and ground state.", "r²SCAN puts Cu's and Ag's filled d levels too high, so such a compound's gap is typically 0.6 to 1.1 eV too narrow, and can close."], "caution": "Some of these results are doubtful; see the notes after them.", "structure": {"cell": {"a": 12.565, "b": 5.593, "c": 5.586, "beta": 116.28}, "sites": [["Cu", "4c", 0.1324, 0, 0.3984], ["In", "4c", 0.1263, 0.4805, 0.8717], ["Se", "2a", 0, 0.7727, 0], ["S", "2b", 0, 0.2086, 0.5], ["S", "4c", 0.25, 0.7368, 0.7243]], "relaxed_in": "r²SCAN", "starting_structure": "a calculated one from the Open Quantum Materials Database"}, "values": {"host_band_gap_eV": 1.09, "stable_charges": [1, -1], "further_charges_may_be_stable": true, "transition_levels": [{"charges": "+1/-1", "above_valence_band_eV": 1.03, "below_conduction_band_eV": 0.05}], "formation_energy_with_fermi_level_at_valence_band_top_eV": {"+1": 0.35, "-1": 2.42}, "formation_energy_with_fermi_level_in_mid_gap_eV": 0.89, "growth_for_these_energies": {"favours_the_defect": "most", "chemical_potentials_from_elements_at_0_K_eV": {"F": -3.58, "Se": -0.87}, "in_equilibrium_with": ["elemental Cu", "solid CuInS₂ from the Materials Project", "solid InF₃ from the Materials Project", "solid InSe from the Materials Project"]}}, "ground_state": {"method": "r²SCAN", "program": "our DFT code", "energy_above_hull_meV_per_atom": 3, "magnetic_order": "none"}, "notes_on_the_results": {"notes": ["Aligned by the mean electrostatic potential, HSE06's valence-band top lies 0.66 eV below r²SCAN's, and its conduction-band bottom 0.12 eV above r²SCAN's, whose gap is 0.30 eV with the supercell's settings. Unless it is said below, a deep level stays put while those edges move, so its depth changes by that edge's shift.", "The level (+1/−1) takes more than one electron at once, but there the charge 0 lies 0.04 eV higher by a hydrogen-like estimate, so near that a negative U isn't shown.", "At a charge of +1, it has 2 In at 2.16 Å, where Se had 2 Cu at 2.46 Å and 2 In at 2.59 Å (of which 2 Cu are now 3.45 Å away), and lies 0.9 Å off the site. At a charge of −1, it has 1 In at 2.24 Å and 2 Cu at 2.26 to 2.32 Å, where Se had 2 Cu at 2.46 Å and 2 In at 2.59 Å (of which 1 In is now 3.08 Å away), and lies 0.9 Å off the site.", "These energies put the crystal 3 meV per atom above its competing phases of other formulas, which is within the functional's error, so it is taken as level with them, which narrows the chemical potentials' range or fixes them.", "The level (+1/−1) lies so near the conduction-band bottom that the charge −1 may not be stable. Only the nearest neighbours are listed, so longer bonds may be left out."]}, "run_times": {"this_property": ["Our DFT code, r²SCAN single point (8 atoms, 48 k-points): 8 s on 4 vCPUs (AMD EPYC).", "Our DFT code, HSE06 single point (8 atoms, 100 k-points): 77 s on 16 vCPUs (AMD EPYC).", "Our DFT code, r²SCAN single point with band energies (8 atoms, 135 k-points, bands at 4 k-points): 17 s on 4 vCPUs (AMD EPYC).", "Our DFT code, r²SCAN DFPT permittivity and Born charges with their ground state (8 atoms, 48 k-points): 1.9 min on 16 vCPUs (AMD EPYC).", "Our DFT code, r²SCAN DFPT Γ-point phonons with their ground state (8 atoms, 48 k-points): 12 min on 16 vCPUs (AMD EPYC).", "pydefect, finite-size charge corrections, 9 runs: 1 to 2 s each on 4 vCPUs (AMD EPYC), summing to 17 s.", "Its runs, timed or not, include those on the perfect crystal, and any on an element, but not those behind its hull of competing phases."]}}